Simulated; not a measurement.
{"material": "amorphous B₇₀P₃₀ oxide", "nominal_atomic_percent": {"B": 25.0, "O": 64.29, "P": 10.71}, "how_its_cells_were_made": "The learned potential PET-MAD-S 1.6 cooled 6 melts of about 101 atoms (starting temperature 3500 to 3800 K) at 97 to 100 K/ps, with its pressure corrected to DFT's, to 45% of their starting temperature, and then to 300 K in a few ps. VASP, in r²SCAN+rVV10 without spin, then relaxed each glass's atoms and volume at 0 K. Springs kept the hot anions from pairing. So fast a quench leaves more disorder than a real glass has, and the composition may really crystallise or unmix.", "cell": "Number 6 of 6. One cell's values scatter about the glass's.", "atoms_in_the_cell": {"B": 25, "O": 65, "P": 11}, "structure": {"method": "A learned potential's quench, last relaxed in r²SCAN+rVV10 by our DFT code.", "cubic_cell_side_angstrom": 10.662, "positions_angstrom": {"B": [[8.9, 6.77, 6.66], [0.67, 2.73, 3.33], [10.19, 8.84, 1.57], [4.5, 9.36, 3.49], [0.25, 4.11, 8.09], [1.04, 8.86, 3.52], [7.57, 1.66, 8.34], [1.89, 5.43, 6.88], [5.53, 2.54, 2.73], [4.97, 6.97, 4.25], [10.36, 8.48, 7.93], [2.15, 1.0, 6.71], [7.19, 1.07, 3.86], [3.37, 8.38, 10.21], [8.99, 3.05, 6.93], [0.51, 4.97, 2.31], [5.83, 9.23, 10.11], [9.14, 2.33, 4.54], [6.82, 5.88, 7.75], [2.98, 1.98, 8.85], [0.67, 2.09, 9.6], [1.59, 0.62, 4.21], [4.41, 3.83, 10.07], [6.57, 6.36, 2.52], [6.9, 4.64, 9.9]], "O": [[9.31, 7.71, 7.56], [1.92, 8.01, 2.64], [8.53, 2.61, 5.75], [0.66, 7.96, 4.68], [7.04, 8.33, 10.22], [0.09, 5.82, 3.47], [6.1, 6.38, 3.82], [8.19, 2.81, 8.05], [6.21, 1.63, 8.46], [5.66, 5.86, 1.47], [5.04, 4.05, 5.79], [7.79, 5.48, 2.51], [4.67, 8.51, 10.41], [1.07, 5.21, 7.94], [7.04, 7.74, 2.04], [1.44, 5.76, 5.6], [8.92, 9.06, 1.01], [5.48, 5.85, 7.54], [4.46, 8.05, 3.58], [1.92, 1.22, 5.4], [1.9, 1.62, 9.73], [9.9, 4.63, 1.52], [0.38, 8.12, 0.73], [3.97, 0.76, 8.99], [9.65, 6.37, 5.57], [7.32, 5.55, 8.99], [1.16, 3.77, 2.59], [6.84, 0.05, 2.73], [7.7, 6.17, 6.76], [8.23, 0.47, 8.61], [0.32, 3.36, 9.22], [8.68, 6.64, 0.48], [1.21, 1.47, 3.2], [1.98, 10.37, 7.29], [5.06, 0.27, 6.76], [3.45, 5.7, 2.71], [4.71, 10.24, 4.53], [10.27, 1.15, 9.82], [1.76, 9.95, 4.02], [3.21, 5.26, 7.11], [6.07, 10.38, 0.37], [3.83, 4.45, 0.52], [10.05, 3.89, 7.06], [5.22, 1.65, 1.66], [4.33, 6.52, 5.37], [10.31, 1.02, 7.28], [5.85, 9.77, 8.76], [10.47, 9.2, 2.8], [6.99, 0.36, 5.15], [0.99, 8.15, 7.61], [6.29, 2.18, 3.75], [2.75, 7.41, 0.34], [7.84, 4.3, 0.25], [2.53, 9.05, 9.34], [8.54, 1.46, 3.69], [6.26, 8.75, 5.98], [3.47, 8.3, 7.12], [4.46, 9.97, 2.22], [3.69, 3.15, 9.2], [5.02, 3.79, 2.64], [10.12, 9.57, 8.74], [1.21, 5.85, 1.36], [10.3, 2.97, 4.21], [5.76, 3.97, 9.9], [2.57, 2.03, 7.47]], "P": [[4.41, 4.99, 1.87], [7.85, 7.98, 0.78], [5.25, 0.42, 8.29], [2.36, 8.97, 7.77], [9.8, 0.43, 8.53], [4.58, 5.32, 6.34], [8.56, 5.22, 1.24], [5.68, 0.17, 1.76], [0.33, 6.49, 4.81], [1.6, 7.31, 1.34], [5.86, 10.1, 5.6]]}}, "density": {"method": "The volume that VASP's r²SCAN+rVV10 gave after the learned potential's quench.", "known_error": "It was 4% from the measured density (root mean square) in 45 oxide glasses and dense films.", "g_per_cm3": 2.26}, "thermal_conductivity": {"method": "Calculated by the harmonic theory of Allen and Feldman, in r²SCAN+rVV10 without spin, by our plane-wave PAW DFT code. That relaxed the cell's atoms again at its volume, to 0.003 eV/Å, and found its force constants by perturbation theory, at 500 eV and Γ. They were interpolated to 4×4×4 wavevectors, with the long-ranged forces of the Born charges. A mode's diffusivity sums its couplings to the others by the heat flux, and we gave that sum's delta function a Gaussian's standard deviation of 1.9 meV, which is four spacings of the lower half of the modes. The modes have Bose–Einstein statistics, and the structure is frozen at every temperature. Anharmonicity, the long free paths of sound waves, any electrons' heat and a film's interfaces are left out.", "known_error": "It usually reads low, and it failed its check on films. For about 55 bulk oxide glasses at room temperature, it gave a median 0.8 of the measured value, and 0.65 to 1.1 for eight in ten. About a quarter of those were measured as diffusivities, which we multiplied by our own heat capacities. For 19 oxide and nitride films the median was 0.8 too, but that range was 0.5 to 1.6, and it predicted the changes between one laboratory's films no better than assuming none. In–Zn and In–Ga–Zn oxides read 0.45 to 0.75, and no oxide of Hf or Zr could be checked. Other temperatures are nearly unchecked, and the cold values can be much lower still, as Si₃N₄'s was at 100 K.", "at_300_k_w_per_m_k": 0.716, "along_x_y_and_z_at_300_k_w_per_m_k": [0.81, 0.69, 0.649], "by_temperature_w_per_m_k": {"100 K": 0.329, "150 K": 0.46, "200 K": 0.564, "250 K": 0.647, "300 K": 0.716, "400 K": 0.822, "500 K": 0.898, "600 K": 0.953}}, "dielectric_response": {"method": "Perturbation theory in r²SCAN+rVV10 by our DFT code, on a shifted 2×2×2 mesh, with the ions' part from the harmonic modes at Γ. One soft mode can dominate that part in a cell.", "known_error": "These weren't themselves checked against measurements. In 356 oxide cells both constants were a median 2% above those of a method in VASP, whose static constant erred by about 25% against measured oxides. That one was 1.6 to 1.8 times too high for five of nine films with much La or Zr, and only 0.4 to 0.6 of the four highest measured constants, those of Nb₂O₅, SrTa₂O₆, LaLuO₃ and a bismuth borate.", "electronic_dielectric_constant": 2.31, "static_dielectric_constant": 4.18, "mean_born_charges_e": {"B": 2.45, "O": -1.54, "P": 3.52}}, "run_times": ["r²SCAN+rVV10 relaxation, perturbation theory with a field and Allen–Feldman sums in our DFT code (101 atoms): 344 s on 16 vCPUs (AMD EPYC)."]}